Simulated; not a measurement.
{"formula": "NaCrHfS4", "space_group": "P2/m", "property": "relaxed structure and formation energy", "method": {"name": "r²SCAN", "program": "dft", "known_error": "On compounds other than oxides and halides in our tests, it missed measured formation enthalpies by 0.06 eV per atom and volumes by 1.6% on average. Its competing phases and elements may have used any of our builds. Put on one zero, their energies agreed within 0.13 meV per atom in nine of ten, but about one magnetic run in fifty ended in another state."}, "notes": ["A learned potential took the relaxation's first steps, and DFT finished it. No distortion of lower symmetry was looked for, except any that an order of spins or orbitals brings, so the crystal may be unstable against one.", "The values with spin–orbit coupling rest on a further run, with no atom moved and the spins started along c. All the others leave it out.", "The hull is built from a list of measured and predicted phases of these elements, in the same method. Most of those were relaxed by a learned potential and then loosely by DFT, which in a few left the potential's cell as it was.", "In our tests the cohesive energies of 22 transition metals missed by 0.4 eV per atom on average, and a compound carries its elements' errors in proportion.", "A label such as S1 counts that element's sites, in the structure's order.", "Our list of phases has no other structure of this formula, so none was compared.", "Its gap is called direct or indirect in the zone of the magnetic cell, which is twice as large as the crystal's primitive cell and folds its bands.", "r²SCAN can choose the wrong magnetic order, or give one to a crystal that really has none."], "caution": "Some of these results are doubtful; see the notes after them.", "structure": {"cell": {"a": 6.137, "b": 3.608, "c": 6.851, "beta": 91.13}, "sites": [["Na", "1a", 0, 0, 0], ["Cr", "1c", 0, 0, 0.5], ["Hf", "1h", 0.5, 0.5, 0.5], ["S", "2m", 0.3298, 0, 0.707], ["S", "2n", 0.1486, 0.5, 0.2997]], "relaxed_in": "r²SCAN", "before_relaxation": {"source": "a calculated one, made by putting other elements into a structure from the Materials Project or the Crystallography Open Database and relaxing it with the learned potential PET-OMat", "space_group": "P2/m", "cell": {"a": 6.11, "b": 3.608, "c": 6.971, "beta": 90.98}, "sites": [["Na", "1a", 0, 0, 0], ["Cr", "1c", 0, 0, 0.5], ["Hf", "1h", 0.5, 0.5, 0.5], ["S", "2m", 0.3292, 0, 0.705], ["S", "2n", 0.1468, 0.5, 0.3025]]}}, "values": {"formation_energy_eV_per_atom": -1.514, "energy_above_hull_meV_per_atom": 0, "cohesive_energy_eV_per_atom": 4.76, "band_gap_eV": 1.63, "gap_is_direct": false, "least_direct_gap_eV": 1.68, "density_g_per_cm3": 4.18, "volume_Å3_per_atom": 21.67, "magnetic_order": "antiferromagnetic", "kind_of_order_is_decided_in_this_method": true, "net_moment_μB_per_formula_unit": 0.0, "formation_energy_with_spin_orbit_eV_per_atom": -1.513, "band_gap_with_spin_orbit_eV": 1.62, "dimensions_of_bonding": 3, "is_polar": false, "nearest_neighbours_Å": {"Cr–S": 2.45, "Hf–S": 2.53, "Na–S": 2.87}, "neighbours": {"Na": "6 S (4 at 2.87 and 2 at 2.88 Å)", "Cr": "6 S at 2.45 Å [CrS₆ octahedron, angles 85 to 95°]", "Hf": "6 S at 2.53 Å [HfS₆ octahedron, angles 87 to 93°]", "S1": "1 Cr at 2.45 Å, 2 Hf at 2.53 Å and 1 Na at 2.88 Å", "S2": "2 Cr at 2.45 Å, 1 Hf at 2.53 Å and 2 Na at 2.87 Å"}, "shortest_distances_of_other_pairs_Å": {"Na–Cr": 3.43, "Cr–Hf": 3.56, "Na–Na": 3.61, "Cr–Cr": 3.61, "Hf–Hf": 3.61}, "lowest_mixture_of_other_formulas": [{"formula": "Na2Cr2HfS6", "space_group": "C2/m", "share_of_atoms": 0.786, "formation_energy_eV_per_atom": -1.43, "structure_is_by_analogy": true}, {"formula": "HfS2", "space_group": "P-3m1", "share_of_atoms": 0.214, "formation_energy_eV_per_atom": -1.804, "structure_is_from": "the Materials Project"}], "energy_above_that_mixture_meV_per_atom": -4}, "notes_on_the_results": {"notes": ["Through its 6 S, Na shares faces with 2 Cr, edges with 2 Na, and corners with 4 Cr and 8 Hf. Through its 6 S, Cr shares faces with 2 Na, edges with 2 Cr and 4 Hf, and corners with 4 Na. Through its 6 S, Hf shares edges with 4 Cr and 2 Hf, and corners with 8 Na.", "The formation energy is relative to bcc Na, antiferromagnetic bcc Cr, hcp Hf and orthorhombic S₈.", "Without a U, the gap in r²SCAN of a compound with moments on an open d shell can be several times too narrow."]}, "run_times": {"relaxation_and_ground_state": ["r²SCAN single point, 17 runs: from 6 s (7 atoms, 72 k-points, spin-polarised, light settings) to 23 s (7 atoms, 240 k-points, spin-polarised) on 4 vCPUs, summing to 3.4 min.", "r²SCAN single point, 3 runs (spin-polarised): from 10 s (28 atoms, 21 k-points, light settings) to 13 s (14 atoms, 120 k-points) on 16 vCPUs (AMD EPYC), summing to 36 s.", "r²SCAN relaxation (7 atoms, 60 k-points, spin-polarised, 6 steps): 18 s on 4 vCPUs (Intel Xeon).", "r²SCAN single point with band energies, 3 runs (14 atoms, 120 k-points, spin-polarised): from 16 s (bands at 11 k-points) to 22 s (bands at 93 k-points) on 16 vCPUs (AMD EPYC), summing to 58 s.", "r²SCAN single point with band energies (14 atoms, 24 k-points, bands at 15 k-points, spin-polarised): 21 s on 4 vCPUs (Intel Xeon).", "r²SCAN+SOC single point with band energies (14 atoms, 24 k-points, bands at 15 k-points): 19 s on 16 vCPUs (Intel Xeon).", "Together these used 46 vCPU-minutes."]}}